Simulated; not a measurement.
{"formula": "CuMnP2O7", "space_group": "C2", "property": "altermagnetism and spin splitting", "method": {"name": "r²SCAN+U (U = 1.7 eV on Mn)", "program": "dft", "known_error": "Its classing of a given order agreed with a second analysis for all 137 antiferromagnets in our tests, so it is as sure as the calculated order and structure."}, "notes": ["The remaining notes are on the crystal's structure and ground state.", "r²SCAN binds monovalent Cu in oxides too weakly against divalent Cu and the metal, by about 0.1 eV for each Cu atom in our test against measurement. So it makes Cu₂O unstable against CuO and Cu, though the real one is stable.", "r²SCAN+U can choose the wrong magnetic order, or give one to a crystal that really has none."], "caution": "The crystal's structure or ground state is in some doubt; see the notes after the results.", "structure": {"cell": {"a": 6.745, "b": 8.393, "c": 4.53, "beta": 106.49}, "sites": [["Cu", "2a", 0, 0, 0], ["Mn", "2a", 0, 0.3825, 0], ["P", "4c", 0.209, 0.6932, 0.4079], ["O", "2b", 0, 0.6932, 0.5], ["O", "4c", 0.1217, 0.1874, 0.2835], ["O", "4c", 0.2147, 0.8474, 0.2308], ["O", "4c", 0.2144, 0.5466, 0.2183]], "relaxed_in": "r²SCAN+U (U = 1.7 eV on Mn)", "starting_structure": "a calculated one from the Open Quantum Materials Database"}, "values": {"is_altermagnet": false, "largest_spin_moment_within_a_sphere_μB": 4.11}, "ground_state": {"method": "r²SCAN+U", "program": "dft", "energy_above_hull_meV_per_atom": 30, "magnetic_order": "antiferromagnetic"}, "notes_on_the_results": {"notes": ["In the calculated order, spins are opposed in all of the Cu–Mn pairs at 3.21 Å and in all at 3.51 Å. The real crystal's pattern can be another.", "It isn't an altermagnet, since a translation takes one spin's atoms to the other's, which makes the two spins' bands the same at every k-point. None of the orders that were searched is one.", "The remaining notes are on the crystal's structure and ground state.", "The crystal lies 30 meV per atom above another structure of this formula, one built by analogy with a form of ZnMnP₂O₇, in space group P2_1/c.", "The crystal has moments on Cu, which has no U, and in our tests on such compounds the gap in r²SCAN+U was typically a third of HSE06's."]}}